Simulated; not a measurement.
{"material": "amorphous Hf₄₇Si₃₉Al₁₄ oxide", "family": "amorphous high-κ oxides", "design": {"base": "Hf", "second": "Al", "second_percent": 14, "third": "Si", "third_percent": 39, "fourth": null, "fourth_percent": 0, "nitrogen": 0}, "nominal_atomic_percent": {"Al": 4.78, "Hf": 16.04, "O": 65.87, "Si": 13.31}, "method": "One cell of this glass, which learned potentials quenched from the melt and DFT then relaxed. One cell's values scatter about the glass's. Springs kept the hot anions from pairing. So fast a quench leaves more disorder than a real glass has, and the composition may really crystallise or unmix. VASP then calculated the cells in r²SCAN+rVV10 at one k-point, without spin. A cell counts as relaxed if no force is over 0.15 eV/Å. A learned potential proposes how the ions follow a strain or a field, and directions in which it slides are pinned. That can leave one cell's modulus a fifth too high. The moduli are Voigt's averages, an upper bound. Neighbours are counted within 1.32 times the cation's usual distance to its three nearest anions, and their means are over the cations. The mean bond length averages each kind of bond's median. The formation energy is from the elements' crystals and molecules, whose runs had their own cutoff and k-meshes, with no correction. The electrons' responses are plain r²SCAN's. The spectrum is of independent electrons on a finer mesh, with the empty bands raised by HSE06's shift. Tauc's line is fitted where α is 30,000 to 200,000 per cm, and no gap is given where it ends well below the cells' lowest transitions. The index is at 633 nm, from ε∞ in a finite field, with that spectrum's dispersion.", "check_against_measurements": {"summary": "Against measurements on dense films and bulk glasses of oxides and oxynitrides, this method's mean error, and its root-mean-square error in a change, were: density 1% low and 5% (45 cases); Young's modulus 18% low and 21% (29 cases); index 1% high and 3% (34 cases); dielectric constant κ 3% low and 37% (76 cases); Tauc gap 13% low and 23% (31 cases, and 1 with no value). Over amorphous materials of all sorts, they were 1% high and 2% for 50 bond lengths, and 1% high and 13% for 53 coordination numbers. No formation energy or thermal conductivity was compared.", "properties": {"density": {"bar": "met", "least_change_taken_as_resolved": "12%"}, "Young's modulus": {"bar": "missed, with an error in a change of 21% (23% among films), against a bar of 11% and 64% for predicting no change", "least_change_taken_as_resolved": "26%"}, "refractive index": {"bar": "missed, with an error in a change of 4.1% among films, against a bar of 3.5% and 19% for predicting no change", "least_change_taken_as_resolved": "7%"}, "dielectric constant κ": {"bar": "missed, with an error in a change of 37% (45% among films), against a bar of 15% and 90% for predicting no change", "least_change_taken_as_resolved": "57%"}, "Tauc gap": {"bar": "missed, with an error in a change of 23%, against a bar of 9% and 39% for predicting no change", "least_change_taken_as_resolved": "26%"}, "mean bond length": {"bar": "missed, with an error in a change of 2.7% among films, against a bar of 2% and 22% for predicting no change", "least_change_taken_as_resolved": "4%"}, "mean coordination number": {"bar": "missed, with an error in a change of 13% (15% among films), against a bar of 10% and 69% for predicting no change", "least_change_taken_as_resolved": "17%"}}}, "atoms_in_the_cell": {"Al": 6, "Hf": 16, "O": 67, "Si": 13}, "density_g_per_cm3": 5.65, "youngs_modulus_gpa": 112.275, "mean_coordination": 5.171, "mean_bond_length_angstrom": 1.92, "formation_energy_ev_per_atom": -3.315, "bulk_modulus_gpa": 82.657, "shear_modulus_gpa": 44.077, "failures": [], "structure_from_the_learned_potential": {"cubic_cell_side_angstrom": 10.982, "positions_angstrom": {"Al": [[2.494, 6.413, 10.354], [1.118, 5.806, 7.575], [0.654, 8.324, 1.448], [6.871, 2.856, 4.033], [7.836, 0.694, 10.965], [8.382, 5.035, 8.933]], "Hf": [[5.534, 9.915, 6.614], [1.383, 10.71, 3.462], [8.821, 10.93, 4.895], [0.909, 9.564, 7.318], [10.736, 2.525, 8.187], [3.046, 2.578, 3.286], [6.433, 8.908, 2.308], [2.53, 3.106, 9.523], [3.524, 10.673, 8.997], [4.363, 0.653, 0.997], [9.393, 10.107, 1.857], [5.963, 3.349, 0.397], [6.457, 9.085, 10.0], [3.623, 7.696, 7.473], [8.805, 9.933, 8.087], [0.485, 0.259, 10.375]], "O": [[9.578, 10.971, 10.954], [10.781, 8.116, 10.939], [5.817, 5.132, 1.337], [7.467, 10.863, 9.399], [5.268, 5.143, 6.305], [4.711, 10.81, 5.061], [10.4, 10.483, 3.611], [7.968, 9.829, 3.438], [2.693, 4.694, 10.539], [10.939, 3.943, 4.521], [10.385, 8.568, 8.444], [5.596, 10.907, 2.615], [4.842, 2.995, 9.578], [1.472, 10.753, 5.532], [7.024, 1.13, 4.577], [1.542, 7.718, 7.048], [7.392, 7.403, 3.126], [7.259, 3.167, 2.353], [3.235, 4.425, 4.832], [1.6, 9.918, 9.327], [0.92, 1.782, 3.312], [7.475, 9.815, 0.811], [7.322, 4.074, 5.113], [9.395, 1.827, 4.44], [4.62, 10.1, 10.701], [9.963, 3.163, 2.228], [6.148, 1.274, 0.339], [6.431, 3.031, 7.335], [1.862, 8.7, 2.918], [7.566, 5.453, 7.461], [9.974, 8.03, 2.321], [8.481, 5.937, 1.43], [4.958, 0.861, 7.919], [5.082, 9.243, 8.484], [3.447, 6.513, 3.227], [2.905, 1.093, 10.464], [0.585, 10.196, 1.355], [0.682, 2.246, 10.055], [7.16, 4.998, 10.291], [2.208, 1.119, 7.805], [7.503, 10.292, 6.495], [9.178, 3.529, 8.51], [2.995, 0.617, 2.562], [2.165, 4.234, 2.627], [5.051, 8.104, 6.137], [3.789, 3.27, 7.377], [10.013, 10.028, 6.35], [3.682, 7.181, 9.367], [9.51, 6.085, 4.019], [10.762, 5.683, 6.459], [4.278, 2.685, 1.415], [1.219, 4.013, 8.216], [10.407, 0.414, 8.579], [2.213, 7.337, 0.959], [8.203, 2.579, 0.077], [6.536, 7.532, 0.429], [3.076, 9.666, 7.251], [5.087, 2.298, 3.892], [0.329, 2.018, 6.341], [7.709, 8.407, 8.7], [2.781, 1.935, 5.179], [8.531, 0.96, 1.936], [1.145, 6.162, 4.269], [1.004, 6.531, 9.278], [4.462, 8.581, 2.128], [9.437, 6.267, 9.495], [2.87, 5.711, 7.041]], "Si": [[10.749, 5.495, 4.877], [5.121, 2.467, 8.044], [5.536, 0.702, 4.033], [8.862, 6.841, 2.75], [8.599, 2.552, 1.654], [1.769, 1.293, 6.224], [10.557, 7.362, 9.561], [3.788, 4.573, 6.369], [10.553, 2.647, 3.686], [7.015, 5.973, 0.649], [6.749, 4.475, 6.549], [3.116, 7.792, 2.322], [2.43, 5.372, 3.717]]}}, "structure_relaxed_by_dft": {"cubic_cell_side_angstrom": 10.94, "positions_angstrom": {"Al": [[2.494, 6.384, 10.326], [1.123, 5.791, 7.56], [0.641, 8.286, 1.46], [6.857, 2.861, 4.016], [7.807, 0.692, 10.919], [8.343, 5.011, 8.913]], "Hf": [[5.509, 9.882, 6.579], [1.378, 10.67, 3.456], [8.789, 10.899, 4.874], [0.905, 9.519, 7.282], [10.693, 2.51, 8.159], [3.025, 2.587, 3.243], [6.402, 8.888, 2.305], [2.523, 3.074, 9.496], [3.517, 10.606, 8.956], [4.338, 0.626, 0.997], [9.357, 10.07, 1.835], [5.935, 3.334, 0.395], [6.429, 9.035, 9.957], [3.628, 7.654, 7.434], [8.772, 9.875, 8.043], [0.514, 0.241, 10.334]], "O": [[9.551, 0.007, 10.904], [10.713, 8.124, 10.908], [5.756, 5.11, 1.353], [7.437, 10.808, 9.357], [5.253, 5.122, 6.266], [4.68, 10.762, 5.022], [10.351, 10.471, 3.588], [7.932, 9.799, 3.423], [2.715, 4.67, 10.497], [10.931, 3.944, 4.505], [10.345, 8.512, 8.404], [5.595, 10.884, 2.598], [4.82, 2.948, 9.531], [1.468, 10.702, 5.517], [6.994, 1.14, 4.569], [1.547, 7.669, 7.029], [7.34, 7.377, 3.136], [7.224, 3.166, 2.331], [3.21, 4.403, 4.797], [1.609, 9.842, 9.286], [0.922, 1.786, 3.282], [7.455, 9.77, 0.804], [7.328, 4.082, 5.088], [9.348, 1.849, 4.409], [4.619, 10.045, 10.651], [9.93, 3.179, 2.202], [6.123, 1.263, 0.342], [6.421, 3.022, 7.299], [1.835, 8.658, 2.938], [7.534, 5.463, 7.452], [9.926, 7.994, 2.33], [8.429, 5.904, 1.443], [4.946, 0.836, 7.866], [5.059, 9.177, 8.432], [3.452, 6.499, 3.221], [2.871, 1.051, 10.43], [0.601, 10.158, 1.355], [0.674, 2.23, 10.022], [7.109, 4.972, 10.26], [2.207, 1.119, 7.788], [7.475, 10.267, 6.467], [9.121, 3.504, 8.47], [2.993, 0.6, 2.564], [2.134, 4.249, 2.591], [5.036, 8.071, 6.076], [3.78, 3.238, 7.327], [9.979, 9.969, 6.309], [3.679, 7.156, 9.343], [9.459, 6.058, 4.029], [10.708, 5.665, 6.465], [4.23, 2.66, 1.395], [1.22, 3.991, 8.19], [10.402, 0.377, 8.527], [2.195, 7.312, 0.962], [8.161, 2.579, 0.053], [6.491, 7.504, 0.448], [3.075, 9.626, 7.205], [5.066, 2.318, 3.873], [0.327, 2.004, 6.31], [7.684, 8.348, 8.664], [2.781, 1.918, 5.144], [8.494, 0.968, 1.919], [1.143, 6.17, 4.275], [1.001, 6.501, 9.27], [4.415, 8.609, 2.11], [9.396, 6.227, 9.506], [2.865, 5.673, 7.02]], "Si": [[10.707, 5.489, 4.881], [5.108, 2.443, 7.992], [5.508, 0.72, 4.016], [8.81, 6.812, 2.763], [8.569, 2.559, 1.629], [1.772, 1.287, 6.199], [10.51, 7.33, 9.545], [3.776, 4.544, 6.328], [10.519, 2.659, 3.661], [6.962, 5.944, 0.668], [6.742, 4.477, 6.52], [3.097, 7.777, 2.323], [2.412, 5.369, 3.696]]}}, "run_times": ["melt and quench on the learned potential PET-MAD-S 1.6 (with VASP's single points, to correct its pressure), 6 runs (97 to 102 atoms): 2,970 to 7,198 s each on 4 vCPUs (AMD EPYC, Intel Xeon).", "r²SCAN+rVV10 relaxation in VASP, 6 runs (97 to 102 atoms): 327 to 939 s each on 16 vCPUs (AMD EPYC).", "r²SCAN response to a field in VASP, 4 runs (97 to 102 atoms): 1,020 to 2,677 s each on 16 vCPUs (AMD EPYC, Intel Xeon).", "r²SCAN+rVV10 force constants in VASP, 4 runs (97 to 102 atoms): 497 to 695 s each on 16 vCPUs (AMD EPYC, Intel Xeon).", "r²SCAN+rVV10 elastic constants in VASP, 6 runs (97 to 102 atoms): 827 to 1,620 s each on 16 vCPUs (AMD EPYC).", "HSE06 levels in VASP, 4 runs (97 to 102 atoms): 124 to 188 s each on 16 vCPUs (AMD EPYC, Intel Xeon).", "r²SCAN optical spectrum in VASP, 4 runs (97 to 102 atoms): 538 to 654 s each on 16 vCPUs (AMD EPYC, Intel Xeon).", "r²SCAN response to a field in VASP (again, by damped steps, as the Born charges had missed their sum rule) (100 atoms): 1,127 s on 16 vCPUs (Intel Xeon)."]}